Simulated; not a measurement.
{"title": "Co-reactant's ligand exchange, on β-Si₃N₄(0001) with 6.0 NH₂ and 6.0 NH per nm²: first SiH₂Cl₂ binds at N–H and loses Cl as HCl; and in this step N₂H₄ replaces the grafted group's Cl with NHNH₂, releasing HCl", "sort": "co-reactant's ligand exchange", "process": "Steps of this sort occur in a co-reactant's half-cycle of atomic layer deposition. These molecules and this surface are one of many combinations that were calculated for comparison, and need not be a working process.", "equation": "N–SiH₂Cl* + N₂H₄ → N–SiH₂(NHNH₂)* + HCl", "notation": "A star marks what is bound to the surface. The atoms before a grafted atom count the surface's hydrogens that its ligands have taken, and it may be bonded to more.", "surface": "β-Si₃N₄(0001) with 6.0 NH₂ and 6.0 NH per nm², carrying the product of N–H* + SiH₂Cl₂ → N–SiH₂Cl* + HCl. Its Si atom is bonded to one NH of the face's own", "molecules": ["SiH₂Cl₂, dichlorosilane (DCS)", "N₂H₄, hydrazine", "HCl, hydrogen chloride"], "series": [{"series": "on several surfaces: first SiH₂Cl₂ binds at X–H and loses Cl as HCl; and in this step N₂H₄ replaces the grafted group's Cl with NHNH₂, releasing HCl", "what_changes": "the surface", "here": "β-Si₃N₄(0001) with 6.0 NH₂ and 6.0 NH per nm²"}, {"series": "on β-Si₃N₄(0001) with 6.0 NH₂ and 6.0 NH per nm²: first SiH₂L₂ binds at N–H and loses L as HL; and in this step N₂H₄ replaces the grafted group's L with NHNH₂, releasing HL", "what_changes": "the ligand L", "here": "Cl"}, {"series": "on β-Si₃N₄(0001) with 6.0 NH₂ and 6.0 NH per nm²: first a precursor of Si binds at N–H and loses Cl as HCl; and in this step N₂H₄ replaces the grafted group's Cl with NHNH₂, releasing HCl", "what_changes": "the rest of the precursor", "here": "SiH₂Cl₂"}, {"series": "on β-Si₃N₄(0001) with 6.0 NH₂ and 6.0 NH per nm²: first SiH₂Cl₂ binds at N–H and loses Cl as HCl; and in this step HY replaces the grafted group's Cl with Y, releasing HCl", "what_changes": "the molecule HY", "here": "N₂H₄"}], "method": {"slab": "The slab was cut from the bulk crystal, with five atomic planes. Its lowest layers are held at the bulk's places, and their cut bonds are capped with H. Its top was annealed with the learned potential PET-MAD-S 1.6, and r²SCAN+rVV10 then chose among several forms. The cell has r²SCAN+rVV10's own lattice constants. The crystal's own narrow channels run straight through the slab, to its held back. For this record DFT relaxed all but the 60 held atoms of the slab's 162 (Si₄₆N₆₉H₄₆Cl), in a periodic cell of 13.16 by 13.16 Å at 120° (1.50 nm²) that is 27.5 Å high.", "dft": "Plane-wave PAW DFT in our DFT code, with a cutoff of 510 eV (around which the plane waves fade out), the Γ point alone, Gaussian smearing of 0.01 eV and a dipole correction. Each gas is one molecule in a box, at the same cutoff. Structures were converged on r²SCAN+rVV10's own forces, to 0.03 eV/Å unless a doubt says otherwise, by our optimiser, in which a learned potential only chooses the next point. Each energy is then a single point with a search for lower electronic states, magnetic ones included. The values in HSE06-D3(BJ), rev-vdW-DF2, RPBE and ωB97M-V are such single points on r²SCAN+rVV10's structures, and not those methods' own minima or saddles. RPBE has no dispersion term, so can put a state that dispersion binds, as it does a large adsorbed molecule, far too high.", "search": "Paths were searched with the potential PET-MAD (PET-MAD-S 1.6, learned from r²SCAN without spin), with D3(BJ) added. From 4 choices of reacting atoms it relaxed 224 poses with the bonds half made, tried to climb from 33 of them to saddles, and drove the bonds from 20 other starts, and found 8 paths, repeats included. The choices were of these sorts: at the grafted Si, with the molecule's hydrogen going straight to the Cl; at the grafted Si, with the proton brought to an NH bonded to two Si; at the grafted Si, with the proton brought to an NH₂ bonded to one Si. A second learned potential made 184 further searches for saddles and relaxed 200 poses of the adsorbed gas. The path that is given began as the second potential's proposal. 6 of the lowest paths were then tried in DFT. The record gives one that runs downhill from the gas if there is one, and otherwise the lowest, preferring those without side reactions. Each saddle has a negative curvature in DFT, and was followed down on both sides. A lower path, or another reaction altogether, may exist. Any barrier between the gas and the path's start wasn't searched for in DFT.", "clusters": "A value “on a cluster” is the slab's in ωB97M-V, plus the named method's less ωB97M-V's on H17ClN6Si4, which is cut from each structure around the reacting atoms, with H on its 7 cut bonds. A gas is its own cluster. Those runs are our DFT code's, all-electron and scalar-relativistic, with the functionals in x2c-TZVPPall with added diffuse functions, and with no counterpoise correction. CCSD(T) is on restricted Hartree–Fock orbitals, with a frozen core and frozen natural orbitals, in x2c-TZVPPall, and MP2 adds the step to x2c-QZVPPall with diffuse functions, without extrapolating. Whatever the cluster leaves out, such as most of a molecule's binding by dispersion, stays the hybrid's. As a test of the cut, the change from r²SCAN+rVV10 to ωB97M-V in the barrier differs by 0.00 eV between cluster and slab, or 0% of that value.", "zero_point_terms": "They are harmonic, from the vibrations of 16 atoms at and around the reacting bonds, with all the others held. Each is for r²SCAN+rVV10's own states, and needn't suit a method whose value is between others. ", "warnings": "The optimiser's points go through the program's interface for dynamics, which can warn of a trajectory's energy whenever the search jumps to an unrelated structure. A real change of electronic state at a given structure shows against its single point, and is then listed as a doubt."}, "known_errors": ["This sort of step missed our check against measurements. Against 4 measured apparent activation energies, of silanes with silica's OH and of water with Al–CH₃, with zero-point terms added, r²SCAN+rVV10 was off by 0.27 eV on average (31% of their mean size), and too low in 2. On the same structures the error was 0.26 eV (30%) in HSE06-D3(BJ), 0.28 eV (33%) in rev-vdW-DF2, 0.48 eV (56%) in RPBE. Of 5 differences over 0.3 eV between those cases, r²SCAN+rVV10 had the right sign in 3, and was off by 0.45 eV (55%) on average. One reference was measured in supercritical CO₂, and one is our slope through two measured rates. No barrier of a metal precursor, or on a nitride, was checked. As a rough test of energies, one molecule's ligand exchanges in r²SCAN+rVV10 released this share of a whole cycle's measured heat, which includes the film's condensation: 72% for Al₂O₃.", "In 97 random steps of this kind, searched with one potential, a second search with twice the tries found a path more than 0.1 eV lower, or one with no barrier, in 16, where barriers averaged 0.9 eV. Three slower ones hadn't ended, and neither search can find a mechanism that wasn't among its routes.", "On our structures, mostly of non-metals, VASP's single points repeated 133 of r²SCAN+rVV10's barriers to 0.008 eV on average (1% of their mean size), and 159 reaction energies to 0.012 eV (1%). A finer k-mesh moved such values by under 0.01 eV on average (under 1%), and by 0.17 eV at most.", "Energies are electronic ones, extrapolated to no smearing, with no zero-point, thermal or entropy terms and no spin–orbit coupling. They hold for this slab and coverage, and the slab's size wasn't varied for this case."], "doubts": ["Some of these results are doubtful; see the notes after them."], "reacting_bonds": {"site_and_mechanism": "at the grafted Si, with the proton brought to an NH bonded to two Si (as the search began, since a pair that it drew together doesn't meet on the path)", "bonds_to_form": ["Si159–N163"], "bonds_to_break": ["N163–H165", "Si159–Cl162"], "pairs_that_the_search_drew_together": ["H165–Cl162", "H165–N97"]}, "outcome": "Two saddles were found on the path. The path's largest rise is from the path's end to the products apart.", "values": [{"quantity": "barrier", "definition": "The energy of saddle 1 less that of the adsorbed complex. It's the path's largest rise from a minimum to a later saddle. The path itself starts 0.26 eV above the latter, and no barrier between those two was calculated.", "eV": {"r²SCAN+rVV10": 0.48, "CCSD(T) on a cluster": 0.59, "HSE06-D3(BJ)": 0.45, "rev-vdW-DF2": 0.45, "RPBE": 0.56, "ωB97M-V": 0.56}, "agreement": "The slab's 4 methods with dispersion span 0.11 eV, or 23% of r²SCAN+rVV10's value.", "zero_point_term_to_add_eV": {"r²SCAN+rVV10": 0.04}}, {"quantity": "saddle's energy from the gas", "definition": "The energy of saddle 1 less that of the reactants apart. It's negative where the saddle lies below the gas's level.", "eV": {"r²SCAN+rVV10": 0.01, "CCSD(T) on a cluster": 0.14, "HSE06-D3(BJ)": 0.06, "rev-vdW-DF2": 0.08, "RPBE": 0.72, "ωB97M-V": 0.11}, "agreement": "The slab's 4 methods with dispersion agree on the sign, and span 0.10 eV.", "zero_point_term_to_add_eV": {"r²SCAN+rVV10": 0.1}}, {"quantity": "reverse barrier, with further reactions", "definition": "The energy of saddle 1 less that of the path's end. It's the largest such rise on the way back from the path's end. It isn't that of the equation as written, since other bonds have changed too (in the path's end, N151–H165 formed).", "eV": {"r²SCAN+rVV10": 0.61, "CCSD(T) on a cluster": 0.59, "HSE06-D3(BJ)": 0.63, "rev-vdW-DF2": 0.6, "RPBE": 0.6, "ωB97M-V": 0.6}, "agreement": "The slab's 4 methods with dispersion span 0.03 eV, or 5% of r²SCAN+rVV10's value.", "zero_point_term_to_add_eV": {"r²SCAN+rVV10": 0.04}}, {"quantity": "largest rise, with further reactions", "definition": "Each method's own largest rise from one state to a later one, between the reactants and the products, among the states that it calculated. In r²SCAN+rVV10 it's from the path's end to the products apart. It isn't that of the equation as written, since other bonds have changed too (in the path's end, N151–H165 formed).", "eV": {"r²SCAN+rVV10": 1.07, "CCSD(T) on a cluster": 0.88, "HSE06-D3(BJ)": 1.11, "rev-vdW-DF2": 0.99, "RPBE": 0.72, "ωB97M-V": 0.95}, "agreement": "The slab's 4 methods with dispersion span 0.16 eV, or 15% of r²SCAN+rVV10's value.", "zero_point_term_to_add_eV": {"r²SCAN+rVV10": -0.17}}, {"quantity": "adsorption energy", "definition": "The energy of the adsorbed complex less that of the reactants apart. It's negative where the gas binds, before it reacts. Only places near the reacting sites were searched.", "eV": {"r²SCAN+rVV10": -0.47, "CCSD(T) on a cluster": -0.45, "HSE06-D3(BJ)": -0.4, "rev-vdW-DF2": -0.37, "RPBE": 0.16, "ωB97M-V": -0.45}, "agreement": "The slab's 4 methods with dispersion agree on the sign, and span 0.10 eV, or 21% of r²SCAN+rVV10's value. RPBE, without dispersion, has the opposite sign to r²SCAN+rVV10.", "zero_point_term_to_add_eV": {"r²SCAN+rVV10": 0.06}}, {"quantity": "reaction energy", "definition": "The energy of the products apart less that of the reactants apart. It's negative where the step releases energy. The surface after was relaxed from this path's end, and may not be in its lowest form.", "eV": {"r²SCAN+rVV10": 0.47, "CCSD(T) on a cluster": 0.43, "HSE06-D3(BJ)": 0.53, "rev-vdW-DF2": 0.47, "RPBE": 0.69, "ωB97M-V": 0.46}, "agreement": "The slab's 4 methods with dispersion agree on the sign, and span 0.07 eV, or 15% of r²SCAN+rVV10's value. RPBE, without dispersion, has the same sign as r²SCAN+rVV10.", "zero_point_term_to_add_eV": {"r²SCAN+rVV10": -0.11}}, {"quantity": "reaction energy before anything leaves, with further reactions", "definition": "The energy of the path's end less that of the reactants apart. At the path's end the acid is a salt, with its proton on N151, 3.2 Å from the halide. It isn't that of the equation as written, since other bonds have changed too (in the path's end, N151–H165 formed).", "eV": {"r²SCAN+rVV10": -0.6, "CCSD(T) on a cluster": -0.45, "HSE06-D3(BJ)": -0.58, "rev-vdW-DF2": -0.53, "RPBE": 0.11, "ωB97M-V": -0.49}, "agreement": "The slab's 4 methods with dispersion agree on the sign, and span 0.11 eV, or 18% of r²SCAN+rVV10's value. RPBE, without dispersion, has the opposite sign to r²SCAN+rVV10.", "zero_point_term_to_add_eV": {"r²SCAN+rVV10": 0.06}}, {"quantity": "desorption energy of what leaves, with further reactions", "definition": "The energy of the products apart less that of the path's end. It includes the surface's relaxation afterwards, and no barrier to it was searched for. At the path's end the acid is a salt, with its proton on N151, 3.2 Å from the halide. It isn't that of the equation as written, since other bonds have changed too (in the path's end, N151–H165 formed).", "eV": {"r²SCAN+rVV10": 1.07, "CCSD(T) on a cluster": 0.88, "HSE06-D3(BJ)": 1.11, "rev-vdW-DF2": 0.99, "RPBE": 0.58, "ωB97M-V": 0.95}, "agreement": "The slab's 4 methods with dispersion agree on the sign, and span 0.16 eV, or 15% of r²SCAN+rVV10's value. RPBE, without dispersion, has the same sign as r²SCAN+rVV10.", "zero_point_term_to_add_eV": {"r²SCAN+rVV10": -0.17}}], "rate_constants": {"about": "log₁₀ of rates in s⁻¹ over one saddle at one site, by harmonic transition-state theory. Each takes its method's energies, and r²SCAN+rVV10's quantum vibrations of the atoms that the zero-point terms cover, with those under 50 cm⁻¹ raised to that. The spread is that of the methods with dispersion. It isn't the whole error, since tunnelling, other paths, anharmonic motion and the other atoms' entropy are left out. None is given where a barrier is too low for the theory, or from a molecule that the method binds by under 3kT. They haven't been checked against measurements, and aren't rates of growth or etching.", "tables": [{"of": "From the gas over saddle 1. It's for a free site and an ideal gas at 1 Torr, and holds while adsorbed molecules mostly desorb again. None is given where they would mostly fill the site. The products lie above this saddle, so the whole step can be far slower.", "rates": [{"celsius": 100, "log10_per_second": {"r²SCAN+rVV10": -1.0, "CCSD(T) on a cluster": -2.7, "HSE06-D3(BJ)": -1.6, "rev-vdW-DF2": -1.9, "RPBE": -10.5, "ωB97M-V": -2.3}, "spread_in_decades": 1.7}, {"celsius": 200, "log10_per_second": {"r²SCAN+rVV10": -0.7, "CCSD(T) on a cluster": -2.1, "HSE06-D3(BJ)": -1.2, "rev-vdW-DF2": -1.4, "RPBE": -8.2, "ωB97M-V": -1.7}, "spread_in_decades": 1.4}, {"celsius": 300, "log10_per_second": {"r²SCAN+rVV10": -0.5, "CCSD(T) on a cluster": -1.6, "HSE06-D3(BJ)": -0.9, "rev-vdW-DF2": -1.1, "RPBE": -6.7, "ωB97M-V": -1.4}, "spread_in_decades": 1.1}, {"celsius": 400, "log10_per_second": {"r²SCAN+rVV10": -0.4, "CCSD(T) on a cluster": -1.3, "HSE06-D3(BJ)": -0.7, "rev-vdW-DF2": -0.8, "RPBE": -5.6, "ωB97M-V": -1.1}, "spread_in_decades": 0.9}]}, {"of": "From the adsorbed complex over saddle 1. The molecule can desorb instead, so this doesn't rank gases by how readily they react. The products lie above this saddle, so the whole step can be far slower.", "rates": [{"celsius": 100, "log10_per_second": {"r²SCAN+rVV10": 4.4, "CCSD(T) on a cluster": 2.9, "HSE06-D3(BJ)": 4.8, "rev-vdW-DF2": 4.9, "RPBE": null, "ωB97M-V": 3.4}, "spread_in_decades": 2.0}, {"celsius": 200, "log10_per_second": {"r²SCAN+rVV10": 5.8, "CCSD(T) on a cluster": 4.6, "HSE06-D3(BJ)": 6.1, "rev-vdW-DF2": 6.2, "RPBE": null, "ωB97M-V": 5.0}, "spread_in_decades": 1.6}, {"celsius": 300, "log10_per_second": {"r²SCAN+rVV10": 6.7, "CCSD(T) on a cluster": 5.7, "HSE06-D3(BJ)": 6.9, "rev-vdW-DF2": 7.0, "RPBE": null, "ωB97M-V": 6.0}, "spread_in_decades": 1.3}, {"celsius": 400, "log10_per_second": {"r²SCAN+rVV10": 7.3, "CCSD(T) on a cluster": 6.5, "HSE06-D3(BJ)": 7.5, "rev-vdW-DF2": 7.6, "RPBE": null, "ωB97M-V": 6.7}, "spread_in_decades": 1.1}]}]}, "notes": ["Where two minima follow each other on the path, the saddle between them wasn't located. They can differ in conformation or in bonding.", "A separate search over sites and conformers found no product of this equation alone that lies more than 0.05 eV below this path's."], "states": {"about": "All of these are r²SCAN+rVV10's, unless a key names another method. An atom's number is its place in the cell, and a bonded neighbour is any atom within about 1.3 times the sum of the covalent radii, which at a saddle can be a mere contact. Energies count from the surface before the step, with any arriving gas far away. An imaginary wavenumber is from DFT's curvature along a direction that the optimiser's model gave, so its size is a lower limit. Stiff vibrations are the harmonic ones above 1300 cm⁻¹, of the atoms around the reacting bonds alone. A slab's gap and edges are those of the whole thin slab at its k-points, surface states and underside included, so they aren't the material's own. Where a molecule has no bound empty level, its LUMO is a state of its box. The dipole is the whole cell's, and is positive where its positive end is on top.", "in_order": [{"state": "the surface before the step", "is": "a minimum", "lengths_Å": {"Si159–Cl162": 2.09}, "stiff_vibrations_per_cm": [2237, 2239, 3296, 3420], "bonded_neighbours_Å": {"N97": "H130 1.02, Si86 1.70, Si70 1.71", "Si159": "H161 1.48, H160 1.48, N134 1.68, Cl162 2.09", "Cl162": "Si159 2.09"}, "bader_charges_e": {"N97": -2.03, "Si159": 2.97, "Cl162": -0.81}, "gap_eV": {"r²SCAN+rVV10": 3.99, "HSE06-D3(BJ)": 4.49}, "band_edges_from_the_vacuum_eV": {"r²SCAN+rVV10": {"highest_filled": -4.71, "lowest_empty": -0.71}, "HSE06-D3(BJ)": {"highest_filled": -5.3, "lowest_empty": -0.81}}, "dipole_e_Å": 0.38}, {"state": "the arriving gas", "is": "a molecule of N₂H₄", "lengths_Å": {"N163–H165": 1.02}, "stiff_vibrations_per_cm": [1305, 1338, 1673, 1686, 3441, 3453, 3547, 3556], "bonded_neighbours_Å": {"N163": "H166 1.01, H165 1.02, N164 1.43", "H165": "N163 1.02"}, "bader_charges_e": {"N163": -0.69, "H165": 0.33}, "homo_lumo_gap_eV": {"r²SCAN+rVV10": 5.77, "HSE06-D3(BJ)": 6.32}}, {"state": "the adsorbed complex", "is": "a minimum off the path, the lowest that was found with the gas whole, which may lie at another site", "energy_eV": -0.47, "lengths_Å": {"N163–H165": 1.01, "N163–H138": 2.04, "H166–N143": 2.28}, "bonded_neighbours_Å": {"H138": "N133 1.02", "N143": "H149 1.01, H144 1.01, Si90 1.73", "N163": "H165 1.01, H166 1.02, N164 1.44", "H165": "N163 1.01", "H166": "N163 1.02"}, "bader_charges_e": {"H138": 0.41, "N143": -1.57, "N163": -0.72, "H165": 0.35, "H166": 0.39, "sum over the atoms from the gas": 0.01}, "gap_eV": {"r²SCAN+rVV10": 3.93, "HSE06-D3(BJ)": 4.42}, "dipole_e_Å": 0.52}, {"state": "the path's start", "is": "a minimum", "energy_eV": -0.21, "lengths_Å": {"Si159–N163": 2.2, "N163–H165": 1.02, "Si159–Cl162": 2.17, "H165–Cl162": 2.82, "H165–N97": 3.35}}, {"state": "saddle 1", "is": "a saddle", "energy_eV": 0.01, "lengths_Å": {"Si159–N163": 1.89, "N163–H165": 1.03, "Si159–Cl162": 2.81, "H165–Cl162": 2.22, "H165–N97": 4.08}, "angles_deg": {"H165–N163–Si159": 105, "Cl162–Si159–N163": 72}, "imaginary_wavenumber_per_cm": 63, "bonded_neighbours_Å": {"N97": "H130 1.03, Si70 1.71, Si86 1.71", "Si159": "H160 1.47, H161 1.50, N134 1.68, N163 1.89", "Cl162": "none", "N163": "H166 1.02, H165 1.03, N164 1.46, Si159 1.89", "H165": "N163 1.03"}, "bader_charges_e": {"N97": -2.03, "Si159": 2.97, "Cl162": -0.78, "N163": -1.01, "H165": 0.47}, "gap_eV": {"r²SCAN+rVV10": 4.0, "HSE06-D3(BJ)": 4.55}, "dipole_e_Å": 0.23}, {"state": "intermediate 1", "is": "a minimum", "energy_eV": -0.03, "lengths_Å": {"Si159–N163": 1.85, "N163–H165": 1.08, "Si159–Cl162": 3.38, "H165–Cl162": 1.92, "H165–N97": 4.38}}, {"state": "intermediate 2", "is": "a minimum", "energy_eV": -0.28, "lengths_Å": {"Si159–N163": 1.84, "N163–H165": 1.08, "Si159–Cl162": 3.97, "H165–Cl162": 2.97, "H165–N97": 3.05}}, {"state": "saddle 2", "is": "a saddle", "energy_eV": -0.25, "lengths_Å": {"Si159–N163": 1.82, "N163–H165": 1.21, "Si159–Cl162": 4.09, "H165–Cl162": 3.0, "H165–N97": 3.03}, "angles_deg": {"H165–N163–Si159": 117, "Cl162–Si159–N163": 47}, "imaginary_wavenumber_per_cm": 528, "bonded_neighbours_Å": {"N97": "H130 1.01, Si70 1.71, Si86 1.71", "Si159": "H160 1.47, H161 1.49, N134 1.70, N163 1.82", "Cl162": "none", "N163": "H166 1.04, H165 1.21, N164 1.45, Si159 1.82", "H165": "N163 1.21"}, "bader_charges_e": {"N97": -1.99, "Si159": 2.99, "Cl162": -0.81, "N163": -1.15, "H165": 0.51}, "gap_eV": {"r²SCAN+rVV10": 4.13, "HSE06-D3(BJ)": 4.7}, "dipole_e_Å": -0.13}, {"state": "the path's end", "is": "a minimum", "energy_eV": -0.6, "lengths_Å": {"Si159–N163": 1.74, "N163–H165": 2.05, "Si159–Cl162": 4.3, "H165–Cl162": 3.22, "H165–N97": 2.83}, "bonded_neighbours_Å": {"N97": "H130 1.01, Si70 1.70, Si86 1.71", "Si159": "H160 1.48, H161 1.49, N134 1.72, N163 1.74", "Cl162": "none", "N163": "H166 1.02, N164 1.44, Si159 1.74", "H165": "N151 1.03"}, "bader_charges_e": {"N97": -2.01, "Si159": 3.01, "Cl162": -0.78, "N163": -1.22, "H165": 0.45}, "gap_eV": {"r²SCAN+rVV10": 4.27, "HSE06-D3(BJ)": 4.88}, "dipole_e_Å": -0.34, "other_bonds_since_the_reactants": "N151–H165 formed"}, {"state": "the surface after the step", "is": "a minimum", "lengths_Å": {"Si159–N163": 1.73}, "bonded_neighbours_Å": {"N97": "H130 1.02, Si70 1.71, Si86 1.71", "Si159": "H160 1.49, H161 1.49, N134 1.70, N163 1.73", "N163": "H166 1.01, N164 1.44, Si159 1.73"}, "bader_charges_e": {"N97": -2.02, "Si159": 3.02, "N163": -1.18}, "gap_eV": {"r²SCAN+rVV10": 3.89, "HSE06-D3(BJ)": 4.39}, "band_edges_from_the_vacuum_eV": {"r²SCAN+rVV10": {"highest_filled": -4.58, "lowest_empty": -0.69}, "HSE06-D3(BJ)": {"highest_filled": -5.17, "lowest_empty": -0.78}}, "dipole_e_Å": 0.49}, {"state": "the leaving gas", "is": "a molecule of HCl", "lengths_Å": {"H165–Cl162": 1.28}, "stiff_vibrations_per_cm": [2972], "bonded_neighbours_Å": {"Cl162": "H165 1.28", "H165": "Cl162 1.28"}, "bader_charges_e": {"Cl162": -0.29, "H165": 0.29}, "homo_lumo_gap_eV": {"r²SCAN+rVV10": 7.78, "HSE06-D3(BJ)": 8.29}}]}, "structures": {"about": "Positions in Å of the reacting groups and the atoms that hold them, with the vacuum along +z. The slab is periodic in its plane, so two bonded atoms may be printed a cell apart. The minima and saddles are r²SCAN+rVV10's.", "the path's start": "Si70 -1.16 10.01 11.55; Si86 1.54 9.82 13.02; N97 -0.16 10.06 12.94; H130 -0.44 10.83 13.55; N134 1.94 8.93 14.44; N151 0.14 12.67 14.42; Si159 2.50 9.34 16.01; H160 3.87 9.88 15.72; H161 2.84 8.17 16.87; Cl162 1.99 11.19 17.02; N163 0.48 8.86 16.74; N164 0.02 7.51 16.54; H165 -0.13 9.50 16.24; H166 0.40 9.08 17.73; H167 0.80 7.00 16.13; H168 -0.71 7.55 15.83", "saddle 1": "Si70 -1.16 10.01 11.56; Si86 1.53 9.83 13.03; N97 -0.17 10.06 12.95; H130 -0.44 10.84 13.56; N134 1.97 8.84 14.37; N151 0.12 12.67 14.40; Si159 2.46 8.67 15.96; H160 3.68 9.30 16.50; H161 2.70 7.20 16.11; Cl162 1.85 11.30 16.77; N163 0.92 8.62 17.04; N164 -0.01 7.54 16.71; H165 0.50 9.55 16.94; H166 1.14 8.54 18.04; H167 0.54 6.82 16.23; H168 -0.64 7.91 15.99", "saddle 2": "Si70 -1.17 10.01 11.54; Si86 1.54 9.83 13.00; N97 -0.15 10.04 12.91; H130 -0.59 10.53 13.67; N134 1.90 9.00 14.48; N151 0.20 12.80 14.48; Si159 2.07 9.77 15.99; H160 3.33 10.51 16.18; H161 1.84 8.77 17.06; Cl162 2.22 13.82 16.59; N163 0.78 11.02 16.28; N164 -0.49 10.57 16.82; H165 0.47 11.72 15.35; H166 1.15 11.79 16.87; H167 -0.32 9.74 17.38; H168 -1.07 10.29 16.03", "the path's end": "Si70 -1.17 10.01 11.54; Si86 1.53 9.80 13.03; N97 -0.16 10.04 12.91; H130 -0.67 10.21 13.76; N134 1.91 8.96 14.48; N151 0.20 12.89 14.46; Si159 2.03 9.64 16.05; H160 3.28 10.42 16.22; H161 1.96 8.49 16.99; Cl162 2.13 13.92 16.47; N163 0.74 10.75 16.42; N164 -0.50 10.30 16.99; H165 0.05 12.00 14.95; H166 1.03 11.63 16.87; H167 -0.34 9.53 17.62; H168 -1.09 9.96 16.23"}, "notes_on_the_results": {"doubts": ["By the path's end, N151–H165 formed too. The equation doesn't show that, and the energies include it."]}, "run_times": ["search for the lowest product with the learned potential PET-MAD and D3(BJ), 2 runs (164 to 168 atoms): 796 to 816 s each on 16 vCPUs (AMD EPYC).", "first guesses at the step's saddles with the learned potential PET-MAD and D3(BJ), 2 runs (164 to 168 atoms): 681 s each on 16 vCPUs (AMD EPYC).", "relaxations with a learned potential, and not DFT, 3 runs (162 to 168 atoms): 33 to 57 s each on one shared H100.", "checks of the proposed structures with the learned potential PET-MAD and D3(BJ), 3 runs (164 to 168 atoms): 33 to 637 s each on 8 vCPUs (AMD EPYC).", "r²SCAN+rVV10 relaxation in our DFT code, with the learned potential PET-MAD choosing the steps, 16 runs (159 to 168 atoms): 31 to 182 s each on 16 vCPUs (AMD EPYC, Intel Xeon).", "r²SCAN+rVV10 single point in our DFT code, with a search for lower electronic states, 22 runs (159 to 168 atoms): 38 to 274 s each on 16 vCPUs (AMD EPYC, AMD EPYC 9755, Intel Xeon, Intel Xeon 6975P-C).", "r²SCAN+rVV10 relaxation of a molecule in our DFT code, with the learned potential PET-MAD choosing the steps, 3 runs (2 to 6 atoms): 12 to 26 s each on 8 vCPUs (AMD EPYC, Intel Xeon).", "r²SCAN+rVV10 single point of a molecule in our DFT code, with a search for lower electronic states, 3 runs (2 to 6 atoms): 12 to 23 s each on 8 vCPUs (AMD EPYC, Intel Xeon).", "search for the step's paths with the learned potential PET-MAD and D3(BJ) (168 atoms): 9,280 s on 16 vCPUs (Intel Xeon).", "searches for saddles and their ends with a learned potential, and not DFT, 3 runs (168 atoms): 46 to 511 s each on one shared H100.", "turning groups about their bonds, with no energies: 3 s on 4 vCPUs (AMD EPYC).", "r²SCAN+rVV10 search for saddles and their ends in our DFT code, with the learned potential PET-MAD choosing the steps, 2 runs (168 atoms): 344 to 4,871 s each on 16 vCPUs (Intel Xeon).", "rev-vdW-DF2 single point of a molecule in our DFT code, with a search for lower electronic states, 2 runs (2 to 6 atoms): 9 to 13 s each on 8 vCPUs (AMD EPYC, AMD EPYC 9755).", "RPBE single point of a molecule in our DFT code, with a search for lower electronic states, 2 runs (2 to 6 atoms): 5 to 6 s each on 8 vCPUs (AMD EPYC, AMD EPYC 9755).", "HSE06-D3(BJ) single point of a molecule in our DFT code, with a search for lower electronic states, 2 runs (2 to 6 atoms): 11 s each on 8 vCPUs (AMD EPYC, AMD EPYC 9755).", "ωB97M-V single point of a molecule in our DFT code, with a search for lower electronic states, 2 runs (2 to 6 atoms): 32 to 37 s each on 8 vCPUs (AMD EPYC, AMD EPYC 9755).", "rev-vdW-DF2 single point in our DFT code, with a search for lower electronic states (162 atoms): 65 s on 16 vCPUs (AMD EPYC).", "RPBE single point in our DFT code, with a search for lower electronic states (162 atoms): 38 s on 16 vCPUs (AMD EPYC).", "HSE06-D3(BJ) single point in our DFT code, with a search for lower electronic states (162 atoms): 13 s on one H200.", "ωB97M-V single point in our DFT code, with a search for lower electronic states (162 atoms): 27 s on one H200.", "rev-vdW-DF2 single points on 5 structures in our DFT code, with a search for lower electronic states (168 atoms): 278 s on 16 vCPUs (AMD EPYC).", "RPBE single points on 5 structures in our DFT code, with a search for lower electronic states (168 atoms): 281 s on 16 vCPUs (Intel Xeon).", "HSE06-D3(BJ) single points on 5 structures in our DFT code, with a search for lower electronic states (168 atoms): 69 s on one H100.", "ωB97M-V single points on 5 structures in our DFT code, with a search for lower electronic states (168 atoms): 152 s on one H100.", "r²SCAN+rVV10 force constants by finite differences in our DFT code, 6 runs (162 to 168 atoms): 660 to 1,992 s each on 16 vCPUs (AMD EPYC, Intel Xeon).", "r²SCAN+rVV10 force constants by finite differences in our DFT code, 2 runs (2 to 6 atoms): 31 to 61 s each on 8 vCPUs (AMD EPYC, AMD EPYC 9755).", "single points of a molecule or a capped cluster in HSE06-D3(BJ), ωB97M-V, r²SCAN+rVV10, in a triple-zeta basis, in our DFT code, 8 runs (2 to 28 atoms): 3 to 40 s each on 8 vCPUs (AMD EPYC 9755, Intel Xeon).", "CCSD(T) of a molecule or a capped cluster in a triple-zeta basis, with MP2 in a quadruple-zeta one, in our DFT code (22 atoms): 199 s on 16 vCPUs (Intel Xeon).", "CCSD(T) of a molecule or a capped cluster in a triple-zeta basis, with MP2 in a quadruple-zeta one, in our DFT code, 2 runs (2 to 6 atoms): 3 to 15 s each on 8 vCPUs (AMD EPYC 9755, Intel Xeon).", "CCSD(T) of a molecule or a capped cluster in a triple-zeta basis, with MP2 in a quadruple-zeta one, in our DFT code, 5 runs (26 to 28 atoms): 122 to 246 s each on 32 vCPUs (AMD EPYC)."]}